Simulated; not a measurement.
{"material": "amorphous SiO₂/largely crystalline HfO₂ with an oxide layer of 75% Ce and 25% Ga", "family": "dipole layers between amorphous silica and largely crystalline hafnia", "design": {"dopant": "Ce", "codopant": "Ga", "share": 25}, "added_cations_1e14_per_cm2": {"Ce": 5.44, "Ga": 1.81}, "method": "Learned potentials made this structure. NEP89 quenched the two films, and PET-MAD relaxed them, and then, with every mass set to 25 u, melted the middle of the stack at 5000 K, held it at 3200 K for 4.5 ps, cooled it to 1400 K in 9 ps and then to 100 K, and relaxed it. r²SCAN at 500 eV (PAW, Γ point, dipole correction) then relaxed it for up to 12 steps, towards 0.12 eV/Å. Atoms tagged 0 stayed where the potentials put them, and those tagged 2 moved as one body. The undoped stacks' and crystalline oxides' values were calculated beforehand in the DFT code, with the same PAW files. A threshold shift is the vacuum step of a blank, which is the same stack with a layer of HfO₂, less this stack's.", "check_against_measurements": "This method missed its check: for six elements, differences between mean shifts were 0.32 V off, where 0.25 was allowed and predicting no change gives 0.44. That supports a large change's direction, and not its size. The other quantities are unchecked. No measured shift was compared for Ce. No measured shift was compared for Ga.", "limits": "There is no silicon channel, gate metal or fixed charge, and the layer was put at the interface by hand. The potentials have no explicit long-range electrostatics. PET-MAD's energies favour large dipoles more than r²SCAN's do, so it probably exaggerates differences between layers. The slab's free faces can set its gap. The melt's height is fixed by an assumed volume for each oxide, which the added thickness mostly repeats.", "note": "This is one small glass. Its step scatters from glass to glass by 0.6 to 1.2 V, depending on the layer, so only the mean of many is a prediction. A state's shares are as the DFT code divides it among the atoms, and another division would give other shares.", "zero_of_the_shifts": "The blank only adds HfO₂ to HfO₂, which should shift nothing, yet its vacuum step lies 0.26 ± 0.05 V from that of the stack with no layer, for an unknown cause. So the zero of these shifts is unsure by about that much, and those from the blank were mostly more negative than the measured ones.", "threshold_shift_of_all_cells_V": {"mean": -0.463, "standard_error": 0.065, "cells": 123, "mean_from_the_stack_with_no_layer": -0.201}, "r2SCAN": {"vacuum_step_hafnia_less_silica_eV": -1.291, "slab_gap_eV": 1.61, "highest_filled_state_shares": {"Si": 0.0, "O": 0.95, "Hf": 0.04, "Ga": 0.0, "Ce": 0.0}, "lowest_empty_state_shares": {"Si": 0.0, "O": 0.05, "Hf": 0.0, "Ga": 0.0, "Ce": 0.95}, "threshold_shift_V": -0.218, "largest_force_left_eV_per_angstrom": 0.134, "dopants": {"Ce": {"effective_coordination_number": 5.26, "oxygen_bond_angstrom": 2.258, "share_of_its_oxygens_on_Si": 0.46, "share_of_its_oxygens_on_Hf": 0.54}, "Ga": {"effective_coordination_number": 4.82, "oxygen_bond_angstrom": 1.933, "share_of_its_oxygens_on_Si": 0.2, "share_of_its_oxygens_on_Hf": 0.8}}, "Si_O_Si_bridges": 41, "oxygens_on_one_Si": 14, "O_O_bonds": 0}, "structure_from_the_learned_potentials": {"cell_angstrom": [10.5, 10.5, 29.0], "elements": "Si O O O O O O Si O Si O O Si O Si Si O O O O O O O Si O Si Si Si O Si O O Si O Si O O O Si Si O O O O O O Si Si O O O O O O Si Si O O O O O Si Si O O O O Si O Si O Si O Hf Hf O Hf Hf Hf O O Hf Hf O O Hf Hf O Hf O O O O O O O Hf O Hf Hf O O O Hf O O O O O O Hf O O Hf O O O Hf O O O Hf O O O Hf O Hf O O O O O O O Hf Hf O Hf Hf O O O O Ga O O O O O Ce O Ga O O O Ce O Ce Ce Ce O O O O Ce O", "tags": "00010101010100010110011010101001110000010110100111100011001011001011111012222121222122121121212221111221221122111111122222211221112121211221211111111111111111111111111", "positions_angstrom": [[4.192, 7.309, 6.125], [10.113, 2.678, 6.801], [5.676, 0.878, 5.003], [5.925, 3.548, 11.24], [7.445, 2.252, 6.508], [1.498, 6.561, 12.616], [2.158, 2.069, 6.279], [1.91, 7.976, 11.954], [2.629, 6.923, 5.897], [1.512, 2.407, 12.498], [1.363, 6.406, 8.225], [2.182, 7.521, 10.406], [7.486, 5.762, 8.459], [6.693, 7.176, 8.346], [5.198, 10.013, 5.822], [8.212, 0.364, 9.654], [8.448, 8.192, 6.258], [7.856, 5.385, 9.978], [9.159, 10.262, 10.873], [10.499, 6.681, 5.858], [5.989, 3.708, 5.135], [4.979, 5.811, 9.733], [10.451, 8.329, 9.475], [3.377, 1.341, 7.075], [2.942, 5.722, 14.418], [1.363, 6.176, 6.597], [3.024, 2.396, 15.099], [5.959, 2.256, 5.885], [3.185, 8.615, 12.673], [1.162, 3.162, 6.961], [6.44, 9.789, 6.843], [8.919, 5.015, 12.31], [0.877, 6.993, 9.589], [7.591, 2.037, 12.864], [8.837, 1.728, 7.105], [5.156, 6.067, 5.765], [8.263, 9.516, 8.661], [6.666, 4.734, 7.505], [5.213, 7.354, 8.963], [7.213, 8.007, 14.023], [4.788, 8.552, 5.219], [3.856, 3.375, 9.766], [5.887, 7.547, 13.157], [4.737, 2.256, 6.985], [6.941, 0.98, 10.459], [1.644, 3.34, 8.516], [6.424, 5.077, 5.911], [6.428, 2.025, 11.713], [9.803, 9.364, 14.881], [1.418, 4.03, 12.802], [6.465, 9.847, 18.216], [8.926, 6.031, 7.776], [8.643, 1.626, 8.713], [3.774, 10.405, 6.491], [4.666, 4.475, 10.658], [8.994, 5.939, 11.016], [4.245, 7.67, 7.722], [7.83, 5.786, 5.41], [5.179, 8.487, 10.124], [1.404, 4.589, 6.274], [0.901, 7.58, 16.605], [9.799, 8.762, 10.898], [8.938, 6.659, 6.265], [8.978, 0.225, 6.493], [0.029, 1.846, 12.758], [2.813, 1.052, 8.572], [10.488, 5.867, 10.351], [2.569, 2.433, 9.507], [1.945, 2.076, 10.96], [2.458, 5.292, 12.915], [8.765, 7.562, 11.314], [8.029, 9.513, 7.051], [6.538, 4.684, 17.989], [9.555, 1.462, 23.571], [4.307, 9.296, 22.47], [0.808, 7.857, 23.994], [6.056, 1.461, 23.571], [7.76, 2.998, 18.416], [9.555, 6.712, 23.57], [9.524, 9.595, 18.316], [2.557, 8.179, 22.177], [7.805, 9.299, 22.473], [2.556, 6.708, 23.567], [4.318, 4.197, 20.317], [0.803, 5.416, 23.936], [0.806, 4.045, 22.468], [9.454, 5.413, 19.892], [7.801, 5.418, 23.943], [2.624, 0.389, 19.843], [5.388, 5.558, 15.557], [7.807, 2.611, 23.997], [6.434, 2.254, 16.976], [6.056, 2.931, 22.181], [0.738, 9.651, 20.339], [7.807, 7.86, 23.997], [4.305, 7.857, 23.996], [7.805, 4.048, 22.471], [1.01, 1.53, 19.334], [5.979, 0.32, 19.856], [7.042, 6.173, 16.509], [9.305, 1.68, 18.044], [2.556, 2.929, 22.176], [4.304, 2.608, 23.995], [0.744, 8.432, 18.469], [7.801, 0.169, 23.945], [9.544, 0.209, 21.986], [9.953, 7.202, 19.321], [7.523, 9.459, 13.343], [0.808, 2.607, 23.995], [2.552, 0.204, 21.985], [2.649, 5.285, 19.842], [2.136, 7.163, 19.217], [8.405, 6.948, 14.361], [1.885, 5.645, 16.234], [5.129, 1.125, 12.135], [8.619, 7.336, 17.048], [0.778, 4.534, 20.4], [0.807, 9.295, 22.469], [9.555, 8.183, 22.182], [6.051, 0.208, 21.985], [0.803, 0.166, 23.938], [4.306, 4.046, 22.468], [2.553, 5.454, 21.984], [7.602, 1.565, 19.845], [0.021, 5.604, 15.316], [6.056, 6.709, 23.57], [6.05, 5.458, 21.984], [3.963, 8.033, 18.542], [7.893, 9.553, 20.378], [4.334, 1.289, 19.273], [4.306, 0.166, 23.941], [9.892, 2.425, 15.417], [6.057, 8.182, 22.182], [6.094, 7.191, 18.169], [9.544, 5.458, 21.984], [6.033, 5.579, 19.788], [9.558, 0.456, 19.764], [9.556, 2.933, 22.182], [2.556, 1.459, 23.568], [7.881, 8.275, 18.748], [4.306, 5.415, 23.94], [6.521, 8.032, 15.542], [7.743, 4.168, 20.283], [7.657, 4.365, 15.566], [5.895, 3.71, 15.842], [2.048, 3.576, 15.66], [4.337, 9.407, 20.292], [3.426, 6.76, 16.929], [7.691, 6.71, 20.07], [9.416, 4.24, 18.208], [5.069, 0.404, 16.285], [2.547, 1.872, 13.62], [9.813, 7.538, 15.563], [2.48, 9.574, 18.376], [3.714, 4.98, 11.917], [4.628, 2.722, 14.973], [0.552, 2.727, 17.421], [4.879, 9.872, 14.415], [9.359, 4.094, 14.164], [9.195, 0.463, 13.813], [4.358, 7.633, 15.012], [0.53, 8.889, 11.986], [2.972, 1.234, 16.233], [4.346, 6.619, 19.939], [1.892, 4.62, 18.001], [5.197, 9.514, 12.095], [4.344, 9.033, 16.753]]}, "structure_after_r2SCAN": {"cell_angstrom": [10.5, 10.5, 29.0], "elements": "Si O O O O O O Si O Si O O Si O Si Si O O O O O O O Si O Si Si Si O Si O O Si O Si O O O Si Si O O O O O O Si Si O O O O O O Si Si O O O O O Si Si O O O O Si O Si O Si O Hf Hf O Hf Hf Hf O O Hf Hf O O Hf Hf O Hf O O O O O O O Hf O Hf Hf O O O Hf O O O O O O Hf O O Hf O O O Hf O O O Hf O O O Hf O Hf O O O O O O O Hf Hf O Hf Hf O O O O Ga O O O O O Ce O Ga O O O Ce O Ce Ce Ce O O O O Ce O", "tags": "00010101010100010110011010101001110000010110100111100011001011001011111012222121222122121121212221111221221122111111122222211221112121211221211111111111111111111111111", "positions_angstrom": [[4.192, 7.309, 6.125], [10.113, 2.678, 6.801], [5.676, 0.878, 5.003], [5.868, 3.586, 11.16], [7.445, 2.252, 6.508], [1.361, 6.452, 12.601], [2.158, 2.069, 6.279], [1.813, 7.886, 11.991], [2.629, 6.923, 5.897], [1.312, 2.202, 12.302], [1.363, 6.406, 8.225], [2.133, 7.496, 10.442], [7.486, 5.762, 8.459], [6.693, 7.176, 8.346], [5.198, 10.013, 5.822], [8.188, 0.363, 9.646], [8.448, 8.192, 6.258], [7.828, 5.349, 9.965], [9.084, 10.203, 10.881], [10.499, 6.681, 5.858], [5.989, 3.708, 5.135], [4.933, 5.804, 9.669], [10.434, 8.321, 9.458], [3.377, 1.341, 7.075], [2.705, 5.271, 14.275], [1.363, 6.176, 6.597], [2.581, 2.001, 14.938], [5.959, 2.256, 5.885], [3.071, 8.468, 12.774], [1.162, 3.162, 6.961], [6.44, 9.789, 6.843], [8.968, 4.866, 12.203], [0.856, 6.984, 9.576], [7.505, 2.166, 12.77], [8.837, 1.728, 7.105], [5.156, 6.067, 5.765], [8.263, 9.516, 8.661], [6.666, 4.734, 7.505], [5.213, 7.354, 8.963], [6.993, 7.746, 13.866], [4.788, 8.552, 5.219], [3.767, 3.328, 9.826], [5.691, 7.404, 12.926], [4.737, 2.256, 6.985], [6.914, 1.0, 10.422], [1.644, 3.34, 8.516], [6.424, 5.077, 5.911], [6.356, 2.066, 11.625], [9.785, 8.768, 14.741], [1.336, 3.829, 12.459], [6.124, 9.238, 17.904], [8.926, 6.031, 7.776], [8.643, 1.626, 8.713], [3.774, 10.405, 6.491], [4.6, 4.49, 10.6], [8.995, 5.869, 10.976], [4.245, 7.67, 7.722], [7.83, 5.786, 5.41], [5.149, 8.491, 10.115], [1.404, 4.589, 6.274], [0.696, 7.023, 16.343], [9.744, 8.714, 10.865], [8.938, 6.659, 6.265], [8.978, 0.225, 6.493], [-0.196, 1.76, 12.61], [2.813, 1.052, 8.572], [10.473, 5.832, 10.291], [2.514, 2.385, 9.489], [1.78, 1.825, 10.806], [2.277, 5.106, 12.721], [8.752, 7.489, 11.294], [8.029, 9.513, 7.051], [6.171, 4.077, 17.559], [9.262, 0.875, 23.218], [4.015, 8.708, 22.118], [0.516, 7.269, 23.642], [5.764, 0.873, 23.219], [7.519, 2.435, 18.067], [9.262, 6.124, 23.217], [9.231, 9.036, 18.002], [2.264, 7.592, 21.825], [7.512, 8.711, 22.121], [2.264, 6.121, 23.214], [4.044, 3.616, 19.948], [0.51, 4.828, 23.584], [0.514, 3.458, 22.116], [9.18, 4.834, 19.544], [7.508, 4.831, 23.591], [2.362, -0.22, 19.502], [5.216, 5.12, 15.09], [7.515, 2.023, 23.645], [6.253, 1.651, 16.618], [5.764, 2.344, 21.829], [0.472, 9.087, 19.992], [7.515, 7.272, 23.645], [4.013, 7.269, 23.643], [7.512, 3.461, 22.119], [0.783, 0.965, 19.032], [5.706, -0.266, 19.53], [6.823, 5.699, 16.124], [9.075, 1.134, 17.806], [2.264, 2.341, 21.824], [4.012, 2.02, 23.643], [0.456, 7.864, 18.179], [7.509, -0.418, 23.593], [9.252, -0.378, 21.634], [9.69, 6.633, 19.044], [7.413, 9.233, 13.347], [0.516, 2.02, 23.642], [2.259, -0.383, 21.632], [2.376, 4.724, 19.516], [1.872, 6.584, 18.876], [8.076, 6.568, 14.136], [1.588, 5.15, 15.998], [5.079, 1.159, 12.072], [8.406, 6.778, 16.765], [0.494, 3.944, 20.04], [0.514, 8.708, 22.117], [9.262, 7.596, 21.83], [5.759, -0.379, 21.633], [0.51, -0.421, 23.586], [4.013, 3.459, 22.116], [2.26, 4.867, 21.632], [7.292, 0.994, 19.488], [-0.283, 5.122, 15.024], [5.764, 6.121, 23.218], [5.758, 4.87, 21.631], [3.701, 7.453, 18.182], [7.588, 8.988, 20.033], [4.074, 0.638, 18.736], [4.014, -0.422, 23.589], [9.549, 1.584, 15.171], [5.765, 7.594, 21.83], [5.83, 6.6, 17.806], [9.251, 4.871, 21.632], [5.739, 4.992, 19.413], [9.258, -0.122, 19.448], [9.263, 2.345, 21.83], [2.264, 0.872, 23.216], [7.588, 7.697, 18.418], [4.013, 4.827, 23.588], [6.252, 7.641, 15.348], [7.449, 3.588, 19.895], [7.44, 3.85, 15.3], [5.651, 3.257, 15.685], [1.47, 3.145, 15.277], [4.04, 8.867, 19.97], [3.244, 6.15, 16.659], [7.402, 6.114, 19.703], [9.154, 3.692, 17.839], [4.647, 0.024, 16.236], [2.315, 1.534, 13.397], [9.609, 6.942, 15.26], [2.203, 8.994, 18.034], [3.623, 5.035, 11.819], [4.152, 2.362, 15.115], [0.366, 2.122, 17.167], [4.808, 9.838, 14.294], [9.072, 3.533, 13.819], [9.307, -0.026, 13.805], [4.142, 7.132, 14.726], [0.454, 8.851, 11.994], [2.304, 0.877, 16.077], [4.087, 6.064, 19.614], [1.684, 3.997, 17.688], [5.092, 9.516, 12.104], [3.99, 8.506, 16.381]]}, "run_times": ["melt and quench of 2 cells with the learned potential PET-MAD, 64 runs (167 atoms): 2,063 to 5,001 s each on 4 vCPUs (AMD EPYC, Intel Xeon).", "r²SCAN relaxation, 128 runs (167 atoms): 434 to 13,799 s each on 16 vCPUs (AMD EPYC, Intel Xeon).", "HSE06 single point, 4 runs (167 atoms): 563 to 1,136 s each on 16 vCPUs (AMD EPYC, Intel Xeon)."]}